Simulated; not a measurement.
{"formula": "TaNbMnB4", "space_group": "Imm2", "property": "optical response and colour of a metal", "method": {"name": "r²SCAN", "program": "dft", "known_error": "In our tests on 21 metals, its reflectance near 633 nm missed the measured one by 4 percentage points in the median, but by 19 to 28 in copper, TiN and AuAl₂, and in an earlier test by 38 in VN."}, "notes": ["The spectrum is that of independent particles, without local fields or spin–orbit coupling. The free electrons' damping isn't calculated, but taken as 0.1 eV. The transitions between bands are smeared by 0.1 eV, and their lifetimes, which would smooth peaks and dips, are left out.", "A reflectance is a flat surface's at normal incidence, and the colour is that of its mirror reflection in daylight. They and ε are means over polarisations. The film is free-standing and has that mean ε, and the sunlight is AM1.5G. The sphere is far smaller than the wavelength, and a value for a range is a mean over photon energy.", "These are the figures of the magnetic order that is given, and can change much with that order. The plasma energy and colour can be far off if the moments are false.", "The lowest plasmon is taken as the first energy at which ε₁ rises through zero with an ε₂ under 2, or under 5 if that zero is sharp. The strongest peak of energy loss can lie far higher. Over 8 eV ε₁ often grazes zero, so the plasmon can be many eV wide, and another zero could have counted. Its energy hasn't been tested against measurement.", "The remaining notes are on the crystal's structure and ground state.", "r²SCAN can give a metal moments that are too large, or that the real one lacks, and can choose the wrong order."], "structure": {"cell": {"a": 3.063, "b": 3.236, "c": 13.722}, "sites": [["Ta", "2a", 0, 0, 0], ["Nb", "2b", 0, 0.5, 0.3081], ["Mn", "2a", 0, 0, 0.6287], ["B", "2a", 0, 0, 0.172], ["B", "2a", 0, 0, 0.4443], ["B", "2b", 0, 0.5, 0.7397], ["B", "2b", 0, 0.5, 0.8744]], "relaxed_in": "r²SCAN", "starting_structure": "a calculated one from the Open Quantum Materials Database"}, "values": {"unscreened_plasma_energy_of_free_electrons_eV": 4.18, "least_unscreened_plasma_energy_over_polarisations_eV": 3.6, "polarisation_of_plasmon_and_onset": "along a", "lowest_plasmon_eV": 23.23, "interband_onset_eV": null, "reflectance_percent": {"450 nm": 48, "550 nm": 52, "633 nm": 54, "650 nm": 55}, "permittivity_at_633_nm": {"ε1": 1.3, "ε2": 22}, "interband_ε2": {"0.5 eV": 47, "0.75 eV": 47, "1 eV": 45, "1.25 eV": 34, "1.5 eV": 27, "2 eV": 21, "3 eV": 15, "5 eV": 11}, "colour_CIELAB": {"L*": 77, "a*": 0, "b*": 4, "C*": 4}, "sunlight_absorbed_by_an_opaque_piece_percent": 43, "daylight_through_a_10_nm_film_percent": 22, "width_of_hyperbolic_range_eV": 0.0, "absorption_of_a_small_sphere_in_water_um2_per_um3": {"400 to 700 nm": 14, "700 to 1350 nm": 4.7}, "mean_interband_ε2_from_800_to_2500_nm": 40}, "ground_state": {"method": "r²SCAN", "program": "dft", "energy_above_hull_meV_per_atom": 24, "magnetic_order": "ferromagnetic"}, "notes_on_the_results": {"notes": ["The free electrons' plasma energy is 4.18 eV (4.7 along a, 4.2 along b and 3.6 along c). The plasmon is given for light polarised along a, where the crystal conducts best. That polarisation's ε₁ first rises through zero at 1.79 eV, but with an ε₂ of 21 that is too damped to count as a plasmon. The lowest zero that is sharp, or has little loss, is the plasmon at 23.23 eV.", "For light polarised along a, the ε₂ of the transitions between bands is already over 1 at 0.3 eV, the lowest energy that is looked at, so no onset is given. A clear window, in which it stays under 1 just above the plasmon, is looked for only where the plasmon lies under 5 eV.", "At 633 nm, depending on the polarisation, it reflects 53% along a, 55% along b and 54% along c, a contrast of 2 points.", "The absorption of a small sphere of it in water has no strong, clear peak between 0.5 and 5 eV, but rises to 42 μm² per μm³ by 5 eV. The sphere's plasmon needs ε₁ near −3.5 and a small ε₂.", "From 4.88 eV to 6.17 eV, ε₁ is negative for one polarisation and positive for another, and that is the widest of several such stretches. But to count as hyperbolic it has to be larger in size than ε₂ in both, and no such range is 0.05 eV wide. Within that stretch it comes nearest at 5.68 eV, where ε is 1.3 + 9.1i along a, −1.0 + 10i along b and 1.4 + 10i along c."]}, "run_times": {"this_property": ["r²SCAN single point with independent-particle optics (7 atoms, 1,280 k-points, 640-point k-mesh for the optics, 68 bands, k·p interpolation between the k-points, spin-polarised): 45 s on 16 vCPUs (AMD EPYC)."]}}